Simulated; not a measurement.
{"formula": "Bi4GeS7", "space_group": "Cm", "property": "band gap", "method": {"name": "HSE06, without phonons or spin–orbit coupling, but for the values that name the coupling", "program": "dft", "known_error": "In our tests on 56 compounds of Tl, Pb or Bi, HSE06 without spin–orbit coupling missed the measured gap by 0.5 eV on average, and was usually too wide."}, "notes": ["The change that spin–orbit coupling makes to the gap is from HSE06 made self-consistent with it.", "The gap with the coupling is the one to compare with measurement.", "In our tests on 16 gaps under 4 eV, HSE06 with the coupling was 0.2 eV narrower than measured on average, and it can be 1 eV narrower in an ionic crystal.", "Coordinates of k are in the reciprocal axes of the conventional cell.", "The remaining notes are on the crystal's structure and ground state.", "The ground state's two gaps alone don't show whether spin–orbit coupling has inverted the bands."], "caution": "The crystal's structure or ground state is in some doubt; see the notes after the results.", "structure": {"cell": {"a": 12.954, "b": 3.948, "c": 11.982, "beta": 105.05}, "sites": [["Bi", "2a", 0, 0, 0], ["Bi", "2a", 0.1419, 0, 0.426], ["Bi", "2a", 0.3061, 0, 0.1527], ["Bi", "2a", 0.6611, 0, 0.7484], ["Ge", "2a", 0.8962, 0, 0.5712], ["S", "2a", 0.0243, 0, 0.7722], ["S", "2a", 0.2789, 0, 0.6389], ["S", "2a", 0.3456, 0, 0.9436], ["S", "2a", 0.5272, 0, 0.5316], ["S", "2a", 0.662, 0, 0.0276], ["S", "2a", 0.7525, 0, 0.3532], ["S", "2a", 0.9615, 0, 0.2131]], "relaxed_in": "r²SCAN+rVV10", "starting_structure": "a calculated one from the Alexandria database"}, "values": {"band_gap_eV": 1.31, "gap_type": "direct", "valence_top_at": "zone-boundary point k = (1, 0, 0)", "conduction_bottom_at": "zone-boundary point k = (1, 0, 0)", "least_direct_gap_eV": 1.31, "band_gap_with_spin_orbit_eV": 0.57, "gap_type_with_spin_orbit": "indirect", "least_direct_gap_with_spin_orbit_eV": 0.66}, "ground_state": {"method": "r²SCAN+rVV10", "program": "dft", "energy_above_hull_meV_per_atom": 49, "band_gap_eV": 1.02, "band_gap_with_spin_orbit_eV": 0.31, "magnetic_order": "none"}, "notes_on_the_results": {"notes": ["The remaining notes are on the crystal's structure and ground state.", "The crystal's relaxation moved far from the starting structure.", "The crystal's strongest bonds, judged by their lengths, formed layers before its relaxation, and now form a three-dimensional network."]}, "run_times": {"this_property": ["HSE06 single point with band energies, 3 runs (12 atoms): from 27 s (36 k-points, bands at 4 k-points) to 59 s (81 k-points, bands at 6 k-points) on 16 vCPUs (AMD EPYC), summing to 1.9 min.", "HSE06+SOC single point with band energies (12 atoms, 36 k-points, bands at 2 k-points): 3.0 min on 32 vCPUs (AMD EPYC).", "Together these used 2.1 vCPU-hours."]}}